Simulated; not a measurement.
{"formula": "HgCd3Se4", "space_group": "Pmn2_1", "property": "point defect", "of": {"defect": "interstitial Cd"}, "method": {"name": "HSE06 supercell at one k-point, with the atoms held where r²SCAN+rVV10 left them after a search in PBEsol, and corrected for its size", "program": "VASP 6.6.1, with our DFT code for the band gap and the permittivities, and pydefect 0.10.1 for the correction"}, "notes": ["Charges from +2 to 0 were calculated, in a supercell of 48 atoms whose images lie 10.3 Å apart. There, at one mean-value k-point, away from Γ, VASP relaxed seven defect structures with PBEsol, and then, with r²SCAN+rVV10, the best at each charge that the defect held. A relaxation stops, often at its first step in the second functional, once it is predicted to gain under 4 meV more in the first or 8 meV in the second, and that gain is counted. One that runs out of steps may have up to 50 meV left. The size correction (after Kumagai and Oba) uses a static permittivity of 11.6 to 12.4 by axis.", "Only its likeliest places were calculated, so a lower one may have been missed. Only the nearest neighbours are listed, so longer bonds may be left out.", "A shallow level's depth isn't the hybrid's own, since the model takes its mass and permittivity from the study in r²SCAN.", "The remaining notes are on the crystal's structure and ground state.", "Without spin–orbit coupling, a narrow gap in r²SCAN+rVV10 of a compound of Sb, Te, Hg or Tl can be too wide as well as too narrow.", "With spin–orbit coupling a gap in r²SCAN+rVV10 is usually too narrow, so it needn't be nearer the real one than the gap without."], "caution": "Some of these results are doubtful; see the notes after them.", "values": {"host_band_gap_eV": 1.14, "stable_charges": [2, 1, 0], "further_charges_may_be_stable": true, "transition_levels": [{"charges": "+2/+1", "above_valence_band_eV": 1.1, "below_conduction_band_eV": 0.03, "kind": "shallow donor"}, {"charges": "+1/0", "above_valence_band_eV": 1.14, "below_conduction_band_eV": 0.0, "kind": "shallow donor"}]}, "structure": {"cell": {"a": 8.643, "b": 7.488, "c": 7.061}, "sites": [["Hg", "2a", 0, 0.1661, 0], ["Cd", "2a", 0, 0.8335, 0.5008], ["Cd", "4b", 0.25, 0.6665, 0.0006], ["Se", "2a", 0, 0.1665, 0.6222], ["Se", "2a", 0, 0.8311, 0.1261], ["Se", "4b", 0.2485, 0.6658, 0.626]], "relaxed_in": "r²SCAN+rVV10", "starting_structure": "a calculated one from the Alexandria database"}, "ground_state": {"method": "r²SCAN+rVV10", "program": "our DFT code", "energy_above_hull_meV_per_atom": 11, "magnetic_order": "none"}, "notes_on_the_results": {"notes": ["VASP then ran HSE06 on two of the defect's structures and on the perfect cell, with the atoms held. Those are the states that were stable in r²SCAN or might become so, and the hybrid hasn't tested any other charge. The valence-band top is the perfect cell's highest level, moved by r²SCAN's step from its k-point to the true top, and the gap of 1.1 eV is HSE06's by our DFT code. These values leave out spin–orbit coupling, which narrows the ground state's gap by 0.11 eV.", "As the Fermi level rises through the gap, the defect's charge goes from +2 to +1, then 0. (+2/+1) is shallow: no deeper state of its electron was found, and a hydrogen-like model with a calculated band mass of 0.088 free-electron masses binds it by roughly 0.034 eV. (+1/0) is shallow: no deeper state of its electron was found, and a hydrogen-like model with a calculated band mass of 0.088 free-electron masses binds it by under 0.01 eV. No negative state was found to be stable in the gap.", "Counting from the valence-band top, the study from r²SCAN+rVV10's energies, in the same gap, has (+2/+1) shallow, about 0.034 eV from the conduction-band bottom by a hydrogen-like model; (+1/0) shallow, under 0.01 eV from the conduction-band bottom by a hydrogen-like model.", "At a charge of +2, it has 6 Se at 2.75 to 3.24 Å and 3 Cd at 3.09 Å.", "No run was made at a negative charge, since the search stops where PBEsol shows no level of the defect's own for more electrons, so such a state isn't ruled out.", "Another form of this crystal is 1 meV per atom lower, so this one may be unstable to a distortion that this supercell can't hold.", "The remaining notes are on the crystal's structure and ground state.", "The ground state's band edges weren't searched for again with spin–orbit coupling, so its gap with that may be too wide."], "on_the_method": {"known_error": "This sort of defect wasn't checked systematically, but donors' levels deeper than 0.1 eV were 0.3 eV from measured ones on average, and anion vacancies' 0.5 eV."}}, "run_times": {"this_property": ["Our DFT code, r²SCAN single point, 2 runs (16 atoms): 14 s (24 k-points) and 29 s (96 k-points) on 4 vCPUs (AMD EPYC).", "Our DFT code, r²SCAN single point with band energies (16 atoms, 54 k-points, bands at 90 k-points): 44 s on 16 vCPUs (AMD EPYC).", "Our DFT code, r²SCAN single point with band energies (16 atoms, 54 k-points, bands at 4 k-points): 20 s on 4 vCPUs (AMD EPYC).", "Our DFT code, HSE06 single point (16 atoms, 36 k-points): 2.6 min on 32 vCPUs (AMD EPYC).", "Our DFT code, r²SCAN single point with band energies (16 atoms, 54 k-points, bands at 4 k-points): 40 s on 4 vCPUs (AMD EPYC).", "Our DFT code, r²SCAN DFPT Γ-point phonons, permittivity and Born charges with their ground state (16 atoms, 96 k-points, further k-points of its own for the field's response): 5.3 min on 16 vCPUs (AMD EPYC).", "pydefect, finite-size charge corrections, 9 runs: 2 to 3 s each on 4 vCPUs (AMD EPYC), summing to 20 s.", "Its runs, timed or not, include those on the perfect crystal, and the semilocal search for the defect's structures."]}}